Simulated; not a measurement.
{"formula": "TiO2", "space_group": "P4_2/mnm", "property": "a dopant's or impurity's charge states, levels and formation energy", "of": {"defect": "interstitial F"}, "series": ["Guests between the atoms in TiO2 (P4_2/mnm)", "F between the atoms in different crystals"], "results": {"r²SCAN": {"method": {"name": "r²SCAN supercell at one k-point, searched from several starting structures in PBEsol, corrected for its size, and set against HSE06's band edges, with the energies of the states that are stable or nearly so from a larger supercell of 192 atoms", "program": "VASP 6.6.1 for the supercells and the alignment of the band edges, and our DFT code for the host's permittivities, gap in HSE06 and competing phases, with our own scripts for the search, the relaxations and the size correction", "known_error": "As it's run here, against 10 measured levels of interstitials (all in Si or Ge), this method was 0.08 eV off on average, or 7% of the gap (18% at worst), where guessing mid-gap is 27% off. Any that it didn't find in the gap (2) count as at its edge. That passed our mark. The tests of the method as it's run here weren't blind: the calculation, and our rules for which values count, were refined after results on those cases had been seen, though nothing was fitted to them. Formation energies were checked only for 8 interstitial 3d metals in Si, and were 0.43 eV (16%) from measured ones on average, and mostly too low.", "formation_energies": "They are VASP's, all lowered by 0.17 eV, which is our DFT code's difference from it on single points at a charge of +1, each with its own elements. That is because VASP's PAW files here are lighter."}, "values": {"host_band_gap_in_HSE06_eV": 3.38, "stable_charges": [1, -1], "transition_levels": [{"charges": "+1/-1", "above_valence_band_eV": 1.78, "below_conduction_band_eV": 1.6}], "formation_energy_with_fermi_level_at_valence_band_top_eV": {"+1": 1.12, "-1": 4.68}, "formation_energy_with_fermi_level_in_mid_gap_eV": 2.81, "growth_for_these_energies": {"favours_the_defect": "most", "chemical_potentials_from_elements_at_0_K_eV": {"F": -2.72}, "in_equilibrium_with": ["O₂ gas at 1000 K and 1 bar", "solid TiOF₂ from our own calculations"]}, "further_charges_may_be_stable": true}, "bader_charges": {"method": "Bader's partition of r²SCAN's density in our DFT code, on VASP's structures and spins, in units of e. They are usually much smaller than formal charges.", "by_the_cell's_charge": {"+1": {"guest": -0.77, "nearest_neighbours": [{"element": "Ti", "count": 3, "mean_charge": 2.37, "in_the_perfect_crystal": 2.38}, {"element": "O", "count": 1, "mean_charge": -0.57, "in_the_perfect_crystal": -1.19}]}, "−1": {"guest": -0.73, "nearest_neighbours": [{"element": "Ti", "count": 4, "mean_charge": 2.35, "in_the_perfect_crystal": 2.38}, {"element": "O", "count": 5, "mean_charge": -1.15, "in_the_perfect_crystal": -1.19}]}}}, "second_code": {"method": "Our DFT code repeated the stable states in r²SCAN as single points on VASP's structures and spins, with its own PAW files and its own energies of the elements. It then searched each for a lower electronic state, with the spin free and the atoms held. The structures, the band edges, any change in a larger supercell and any hydrogen-like estimate are taken from the first calculation, so those aren't checked.", "levels_above_valence_band": {"(+1/−1)": {"VASP_eV": 1.78, "dft_eV": 1.81, "difference_as_percent_of_the_gap": 0.8}}, "formation_energy_from_the_elements_in_mid_gap": {"dft_eV": 0.09, "difference_as_percent": -65.9}, "search_by_charge": {"+1": "It found no state more than 0.05 eV lower.", "−1": "It found no state more than 0.05 eV lower."}}}, "HSE06": {"method": {"name": "HSE06 supercell at one k-point, with the atoms relaxed from where r²SCAN left them after a search in PBEsol, and corrected for its size, with r²SCAN's changes of energy in a larger supercell of 192 atoms", "program": "Our DFT code, after the semilocal runs in VASP 6.6.1, with our own scripts for the search, the relaxations and the size correction", "known_error": "As it's run here, against 9 measured levels of interstitials (all in Si or Ge), this method was 0.13 eV off on average, or 12% of the gap (28% at worst), where guessing mid-gap is 26% off. Any that it didn't find in the gap (2) count as at its edge. That missed our pass mark, since it lacked over a fifth of the levels. It gave no value for 1 more. The tests of the method as it's run here weren't blind: the calculation, and our rules for which values count, were refined after results on those cases had been seen, though nothing was fitted to them."}, "values": {"host_band_gap_eV": 3.42, "stable_charges": [1, -1], "transition_levels": [{"charges": "+1/-1", "above_valence_band_eV": 2.04, "below_conduction_band_eV": 1.38}], "further_charges_may_be_stable": true}}, "DD-RSH-CAM": {"method": {"name": "DD-RSH-CAM supercell at one k-point, with the atoms relaxed from where r²SCAN left them after a search in PBEsol, and corrected for its size, with r²SCAN's changes of energy in a larger supercell of 192 atoms", "program": "Our DFT code, after the semilocal runs in VASP 6.6.1, with our own scripts for the search, the relaxations and the size correction", "known_error": "As it's run here, against 9 measured levels of interstitials (all in Si or Ge), this method was 0.23 eV off on average, or 20% of the gap (54% at worst), and mostly too high, where guessing mid-gap is 26% off. Any that it didn't find in the gap (2) count as at its edge. That missed our pass mark, since it lacked over a fifth of the levels. It gave no value for 1 more. The tests of the method as it's run here weren't blind: the calculation, and our rules for which values count, were refined after results on those cases had been seen, though nothing was fitted to them."}, "values": {"host_band_gap_eV": 4.12, "stable_charges": [1, -1], "transition_levels": [{"charges": "+1/-1", "above_valence_band_eV": 2.53, "below_conduction_band_eV": 1.59}], "further_charges_may_be_stable": true}}}, "formation_energy_from_the_elements_in_mid_gap": {"about": "The guest comes from its element at 0 K, and any atom that it replaces returns to its own, so no compound limits their chemical potentials. The Fermi level is in the middle of HSE06's gap, and each method has its own lowest charge there. The elements have r²SCAN's structures and magnetic orders in each method, but for weak moments and moves worth under 0.05 eV, and any change that r²SCAN found in a larger supercell is added in each. Unless it's noted otherwise, the r²SCAN and rev-vdW-DF2 values are VASP's, shifted by our DFT code's difference from it on single points in r²SCAN. The HSE06 value comes from the same code and supercells as its levels, with no dispersion forces. The rev-vdW-DF2 value comes from single points in VASP on r²SCAN's structures and spins, at each charge within 0.5 eV of the lowest in r²SCAN. HSE06's and rev-vdW-DF2's formation energies haven't been checked against measurements. The charge in mid-gap is +1 in r²SCAN, +1 in HSE06, −1 in rev-vdW-DF2.", "r²SCAN": {"program": "VASP, shifted towards our DFT code", "charge": 1, "energy_eV": 0.09}, "HSE06": {"program": "our DFT code", "charge": 1, "energy_eV": 0.13, "by_charge_with_fermi_level_at_valence_band_top_eV": {"+1": -1.58, "−1": 2.5}}, "rev-vdW-DF2": {"program": "VASP, shifted towards our DFT code", "charge": -1, "energy_eV": -0.01}, "agreement": {"on_the_sign": "too near zero to tell", "spread_eV": 0.14}}, "explaining_quantities": {"about": "These are for the first supercell, and the charges that came out stable, except those whose energy is only an estimate. Each functional relaxes from the last one's structure, and stops once it's predicted to gain under 8 meV more (16 in r²SCAN, after its first step), so distances may be a few hundredths of an Å off its own minimum, or still the last one's. One k-point can split bonds that should be equal, by as much as 6% for a soft centre in a narrow gap, and so a splitting of that size doesn't show a real distortion. A guest's move off its site may be false too. Orbitals are Kohn–Sham ones at the supercell's one k-point, which misses the band edges, and count from that functional's own valence-band top with no correction for the cell's charge, so they aren't transition levels. The nearest atoms needn't all be bonded.", "host_band_edges_on_r²SCAN's_structure_with_the_mean_potentials_aligned": {"r²SCAN": {"valence_band_top_eV": 0.0, "conduction_band_bottom_eV": 2.19}, "HSE06": {"valence_band_top_eV": -0.63, "conduction_band_bottom_eV": 2.75}}, "r²SCAN": {"moments_and_shares": "within VASP's atomic spheres", "by_charge": {"+1": {"nearest_atoms_Å": {"Ti": [2.1, 2.11, 2.17], "O": [2.35, 2.6, 2.6, 2.6]}, "largest_move_of_a_host_atom_Å": 2.04, "the_cell's_moment_μB": 0, "highest_filled_orbital": {"eV": -0.2, "percent_on_the_guest": 0}, "lowest_empty_orbital": {"eV": 2.41, "percent_on_the_guest": 0}}, "-1": {"nearest_atoms_Å": {"Ti": [2.12, 2.14, 2.21, 2.59], "O": [2.13, 2.27, 2.28, 2.43, 2.59, 2.6, 2.64]}, "largest_move_of_a_host_atom_Å": 1.09, "the_cell's_moment_μB": 0, "highest_filled_orbital": {"eV": -0.2, "percent_on_the_guest": 0}, "lowest_empty_orbital": {"eV": 2.39, "percent_on_the_guest": 0}}}}, "HSE06": {"moments_and_shares": "Hirshfeld's and Voronoi's, in our DFT code", "by_charge": {"+1": {"nearest_atoms_Å": {"Ti": [2.1, 2.12, 2.19], "O": [2.35, 2.59, 2.6, 2.61]}, "largest_move_of_a_host_atom_Å": 2.04, "the_cell's_moment_μB": 0, "highest_filled_orbital": {"eV": -0.22, "percent_on_the_guest": 0}, "lowest_empty_orbital": {"eV": 3.63, "percent_on_the_guest": 0}}, "-1": {"nearest_atoms_Å": {"Ti": [2.11, 2.12, 2.23, 2.61], "O": [2.12, 2.27, 2.28, 2.44, 2.61, 2.61, 2.63]}, "largest_move_of_a_host_atom_Å": 1.11, "the_cell's_moment_μB": 0, "highest_filled_orbital": {"eV": -0.23, "percent_on_the_guest": 0}, "lowest_empty_orbital": {"eV": 3.6, "percent_on_the_guest": 0}}}}, "DD-RSH-CAM": {"moments_and_shares": "Hirshfeld's and Voronoi's, in our DFT code", "by_charge": {"+1": {"nearest_atoms_Å": {"Ti": [2.09, 2.12, 2.2], "O": [2.33, 2.57, 2.6]}, "largest_move_of_a_host_atom_Å": 2.04, "the_cell's_moment_μB": 0, "highest_filled_orbital": {"eV": -0.22, "percent_on_the_guest": 0}, "lowest_empty_orbital": {"eV": 4.33, "percent_on_the_guest": 0}}, "-1": {"nearest_atoms_Å": {"Ti": [2.1, 2.11, 2.24], "O": [2.11, 2.26, 2.27, 2.45, 2.6]}, "largest_move_of_a_host_atom_Å": 1.12, "the_cell's_moment_μB": 0, "highest_filled_orbital": {"eV": -0.23, "percent_on_the_guest": 0}, "lowest_empty_orbital": {"eV": 4.28, "percent_on_the_guest": 0}}}}}, "structure": {"host": {"relaxed_in": "r²SCAN", "relaxed_by": "our DFT code", "cell": {"a": 4.596, "c": 2.953}, "sites": [["Ti", "2a", 0, 0, 0], ["O", "4f", 0.3046, 0.3046, 0]], "starting_structure": "a measured one from the Crystallography Open Database"}, "defect_in_r²SCAN": {"supercell_vectors_Å": [[9.193, 0.0, -2.953], [0.0, 4.596, -8.859], [4.596, 9.193, 0.0]], "the_16_nearest_atoms_from_the_guest_by_charge_Å": {"+1": [["Ti", -0.82, 1.23, 1.48], ["Ti", 1.65, -1.31, -0.11], ["Ti", -0.86, 1.15, -1.62], ["O", 0.98, 1.8, -1.14], ["O", -1.6, 2.04, -0.09], ["O", -2.17, -0.23, 1.4], ["O", 0.67, -2.09, 1.39], ["O", -2.14, -0.25, -1.56], ["O", 0.66, -2.05, -1.58], ["O", 2.43, -0.22, 1.34], ["O", 0.13, 0.26, 2.85], ["O", 2.46, -0.26, -1.53], ["O", 0.64, 2.54, 1.4], ["O", -1.65, -2.54, -0.09], ["O", 0.15, 0.27, -3.05], ["Ti", -3.11, -1.08, -0.07]], "-1": [["Ti", -0.03, 1.56, -1.44], ["O", -1.38, 1.63, 0.01], ["Ti", -0.03, 1.57, 1.45], ["Ti", 2.11, -0.63, 0.03], ["O", 1.59, 0.29, -1.59], ["O", 1.57, 0.28, 1.63], ["O", 1.01, -2.21, 0.02], ["O", -1.37, -1.64, 1.46], ["Ti", -2.44, -0.85, 0.01], ["O", -1.37, -1.66, -1.45], ["O", 1.02, 2.44, 0.01], ["O", -0.84, 0.66, -2.9], ["O", -0.84, 0.67, 2.91], ["Ti", -0.01, -3.02, 1.5], ["O", -3.14, 0.16, -1.47], ["Ti", 0.1, -3.15, -1.48]]}}}, "notes": {"on all the methods": ["Charges from +1 to −1 were calculated, in a supercell of 78 atoms whose images lie 9.7 Å apart. There, at one mean-value k-point, away from Γ, VASP relaxed 38 defect structures with PBEsol, and then, with r²SCAN, the best at each charge that the defect held. A relaxation stops, often at its first step in the second functional, once it is predicted to gain under 4 meV more in the first or 8 meV in the second (16 after its first step), and that gain is counted. One that runs out of steps may have up to 50 meV left. The size correction (after Kumagai and Oba) uses a static permittivity of over 200. Of the structures in PBEsol, 24 began from random places, at charges of +1 and −1. Where PBEsol left other forms near the best there, the lowest few were relaxed in r²SCAN too. Last, two in PBEsol began from the best structure of a nearby charge. That stage, with its finds carried to nearby charges, lowered the first supercell's own state by 0.05 eV at +1. Since the first supercell's size can decide between close structures, one more of them, at a charge of −1, was relaxed in r²SCAN in a larger one too. No clearly lower state came of that.", "The search didn't go past a charge of +1, at which two O are bonded to each other. Such a state can often take a further hole, so a higher charge may be stable.", "Only its likeliest places and some random ones were calculated, so a lower one may have been missed.", "A guest that takes a host atom's site, and leaves that atom between the others, can count as this defect too, but the search often misses such forms. The values aren't compared with those of the two as separate defects, which may cost less.", "At a charge of +1 it has in effect taken one O's site in the first supercell, so the atom without a site is the host's.", "Only the nearest neighbours are listed, so longer bonds may be left out.", "Every value leaves out spin–orbit coupling, which in r²SCAN hardly changes the host's gap.", "The host was relaxed with its symmetry kept. On a coarser k-mesh that both codes took, VASP's gap with the supercell's PAW files differs from our DFT code's in HSE06 by −0.077 eV (−2.3%), and in DD-RSH-CAM by −0.083 eV (−2.1%). The conduction-band bottom is set by our DFT code's gap, so depths below it from VASP's cells would change by as much against VASP's own.", "DD-RSH-CAM's share of exact exchange comes from the electronic permittivity in r²SCAN, and wasn't made self-consistent. Fitted to the screening in the random-phase approximation on r²SCAN's bands, its inverse range is 1.44 Å⁻¹.", "The search can still miss a lower structure. In 91 settled defects of a random sample, twelve further random starting structures at each charge that they held lowered the least energy at some Fermi level by over 0.1 eV in 11, in r²SCAN's first supercell. The median of those falls was 0.4 eV (17% of the gap), and the largest 1.9 eV. Counting unstable charges too, 27 of 424 states fell by over 0.1 eV. This record's values include no such further random structures.", "At a charge of +1, the stage with random starts replaced the search's earlier state, for a gain of under 0.5 eV. That earlier state didn't go on to any larger supercell or hybrid, where it could be the lower. ", "To scale any error here, 0.1 eV is 3% of this crystal's gap in HSE06. The tests and other runs of ours that the methods' notes cite mostly used earlier builds of the programs."], "on r²SCAN": ["Aligned by the mean electrostatic potential, HSE06's valence-band top lies 0.63 eV below r²SCAN's, and its conduction-band bottom 0.56 eV above r²SCAN's, whose gap is 2.19 eV with the supercell's settings. Unless it is said below, a deep level stays put while those edges move, so its depth changes by that edge's shift.", "With r²SCAN, VASP also relaxed the states that are stable or nearly so in a larger supercell, of 192 atoms whose images lie 13.0 Å apart, and corrected them likewise. That changed their energies by +0.04 eV at +1 and +0.04 eV at −1. The results include those changes, while the structures are the first cell's. Any other charge takes the change of the nearest one that was repeated. Counting from the valence-band top, the first cell alone gave (+1/−1) at 1.78 eV.", "The level (+1/−1) takes more than one electron at once (negative U), and there the charge 0 lies 1.46 eV higher with its electron self-trapped (and its self-interaction taken out).", "At a charge of −1, it has 4 Ti at 2.12 to 2.59 Å and 5 O at 2.13 to 2.59 Å, and one O atom has moved 1.1 Å away from it. At a charge of +1, it has 3 Ti at 2.10 to 2.17 Å and 1 O at 2.35 Å, and one O atom has moved 2.0 Å away from it, and two O have formed a bond of 1.44 Å.", "From its element at 0 K, whatever else that would form, it costs 2.72 eV less.", "These further numbers aren't settled. The distortion that traps the electron costs 0.71 eV, so that its light would peak at 2.54 eV.", "With the Fermi level at the valence-band top, the formation energy is 4.36 eV at a charge of 0. By these runs that charge is never stable.", "F₂ and O₂ are taken as no richer than at 1000 K and 1 bar, and all else is at 0 K.", "In such a compound of Ti, HSE06's gap may be too wide as well as too narrow, and the levels' depths err with it. The edges' error also passes into the formation energies of charged states, and of those with a shallow or localised carrier.", "The chemical potentials rest on energies at 0 K in r²SCAN, by our DFT code, of the elements, the host and any competing phases, each relaxed within its symmetry and searched for lower magnetic states in small cells. Those phases were picked from lists of known and predicted crystals by earlier calculations and learned potentials' estimates, so one may have been missed. Unmeasured cells that seem to be only the host with a little of the guest weren't counted.", "The potentials depend on a compound of which our lists have no measured structure. If it isn't really so stable, the defect would usually cost less.", "Between the charges +1 and −1 this F's Bader charge changes by only 0.04 e, so the carriers that make that difference probably lie mostly on the host's atoms."], "on HSE06": ["Our DFT code then relaxed the perfect cell and three of the defect's structures in HSE06, on the same lattice. The perfect cell's atoms moved by up to 0.02 Å, which gained 0.06 eV, and the defect's structures were given the same moves beforehand. The valence-band top and the gap of 3.42 eV are HSE06's by our DFT code for the crystal's own cell, whose atoms were relaxed likewise, but on a k-mesh and with its symmetry kept. That widened the gap by 0.04 eV.", "At each structure's end our DFT code searched for a lower electronic state, with the net spin free. The atoms were held in that search, so it can miss a state that is lower only once they have moved. For the states that count it found none more than 0.03 eV lower.", "With r²SCAN, VASP also relaxed the states that are stable or nearly so in a larger supercell, of 192 atoms whose images lie 13.0 Å apart, and corrected them likewise. That changed their energies by +0.04 eV at +1 and +0.04 eV at −1. HSE06 wasn't run in that cell, and its energies at those charges are given the same changes. Any other charge takes the change of the nearest one that was repeated.", "As the Fermi level rises through the gap, the defect's charge goes from +1 to −1. (+1/−1) lies 2.04 eV above the valence-band top and 1.38 eV below the conduction-band bottom. It takes more than one electron at once (negative U), and there the charge 0 lies 1.17 eV higher.", "Counting from the valence-band top, the study from r²SCAN's energies, in HSE06's gap of 3.38 eV on r²SCAN's structure, has (+1/−1) at 1.78 eV.", "At a charge of −1, it has 3 Ti at 2.11 to 2.23 Å and 4 O at 2.12 to 2.44 Å, and one O atom has moved 1.1 Å away from it. At a charge of +1, it has 3 Ti at 2.10 to 2.19 Å and 1 O at 2.35 Å, and one O atom has moved 2.0 Å away from it, and two O have formed a bond of 1.41 Å.", "The defect's own relaxation in HSE06 gained 0.07 eV at +1, 0.10 eV at 0 and 0.07 eV at −1.", "In such a compound of Ti, HSE06's gap may be too wide as well as too narrow, and the levels' depths err with it."], "on DD-RSH-CAM": ["Our DFT code then relaxed the perfect cell and three of the defect's structures in DD-RSH-CAM, on the same lattice. The perfect cell's atoms moved by up to 0.02 Å, which gained 0.12 eV, and the defect's structures were given the same moves beforehand. The valence-band top and the gap of 4.12 eV are DD-RSH-CAM's by our DFT code for the crystal's own cell, whose atoms were relaxed likewise, but on a k-mesh and with its symmetry kept. That widened the gap by 0.07 eV. DD-RSH-CAM's share of exact exchange falls from 100% at short range to 14% at long range, which is the inverse of the crystal's electronic permittivity, and is half way between at 0.3 Å. Where a band edge is made of d levels whose shell isn't full, DD-RSH-CAM's gap can be far too wide: by 1 to 3 eV in the monoxides from MnO to NiO (Liu et al., 2020, J. Phys.: Condens. Matter 32, 015502). In our tests it is 0.7 eV too wide in TiO₂, whose shell is empty, and in LiCoO₂, whose cobalt has no moment, it is 6.5 eV where HSE06 gives 4.2.", "At each structure's end our DFT code searched for a lower electronic state, with the net spin free. The atoms were held in that search, so it can miss a state that is lower only once they have moved. For the states that count it found none more than 0.03 eV lower.", "With r²SCAN, VASP also relaxed the states that are stable or nearly so in a larger supercell, of 192 atoms whose images lie 13.0 Å apart, and corrected them likewise. That changed their energies by +0.04 eV at +1 and +0.04 eV at −1. DD-RSH-CAM wasn't run in that cell, and its energies at those charges are given the same changes. Any other charge takes the change of the nearest one that was repeated.", "As the Fermi level rises through the gap, the defect's charge goes from +1 to −1. (+1/−1) lies 2.53 eV above the valence-band top and 1.59 eV below the conduction-band bottom. It takes more than one electron at once (negative U), and there the charge 0 lies 0.92 eV higher.", "Counting from the valence-band top, the study from r²SCAN's energies, in HSE06's gap of 3.4 eV, has (+1/−1) at 1.78 eV. That puts (+1/−1) 1.60 eV below HSE06's conduction-band bottom.", "At a charge of −1, it has 3 Ti at 2.10 to 2.24 Å and 4 O at 2.11 to 2.45 Å, and one O atom has moved 1.1 Å away from it. At a charge of +1, it has 3 Ti at 2.09 to 2.20 Å and 1 O at 2.33 Å, and one O atom has moved 2.0 Å away from it, and two O have formed a bond of 1.40 Å.", "The defect's own relaxation in DD-RSH-CAM gained 0.08 eV at +1, 0.18 eV at 0 and 0.11 eV at −1."]}, "run_times": ["HSE06 single point, with a search for lower states, in our DFT code (78 atoms): 18 s on one H200.", "HSE06 relaxation, with a search for lower states, in our DFT code (78 atoms): 19 s on one H200.", "HSE06 band edges of the host in our DFT code (6 atoms): 11 s on 16 vCPUs (AMD EPYC).", "HSE06 relaxation of the host's own cell in our DFT code (6 atoms): 34 s on 8 vCPUs (Intel Xeon).", "HSE06 band edges of the host in our DFT code (6 atoms): 11 s on 8 vCPUs (AMD EPYC).", "HSE06 relaxation, with a search for lower states, in our DFT code, 3 runs (79 atoms): 493 to 1,130 s each on 8 vCPUs (AMD EPYC, Intel Xeon).", "DD-RSH-CAM single point, with a search for lower states, in our DFT code (78 atoms): 24 s on one H200.", "DD-RSH-CAM relaxation, with a search for lower states, in our DFT code (78 atoms): 18 s on one H200.", "DD-RSH-CAM band edges of the host in our DFT code (6 atoms): 13 s on 16 vCPUs (AMD EPYC).", "DD-RSH-CAM relaxation of the host's own cell in our DFT code (6 atoms): 21 s on 8 vCPUs (AMD EPYC).", "DD-RSH-CAM band edges of the host in our DFT code (6 atoms): 43 s on 8 vCPUs (Intel Xeon).", "DD-RSH-CAM relaxation, with a search for lower states, in our DFT code, 3 runs (79 atoms): 920 to 2,645 s each on 8 vCPUs (AMD EPYC, Intel Xeon).", "HSE06 single point of a reference in our DFT code (2 atoms): 5 s on 8 vCPUs (AMD EPYC).", "r²SCAN single point, with a search for lower states, in our DFT code, 3 runs (78 to 79 atoms): 90 to 347 s each on 8 vCPUs (Intel Xeon).", "r²SCAN single point of a reference in our DFT code (2 atoms): 5 s on 8 vCPUs (AMD EPYC)."]}